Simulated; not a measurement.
{"formula": "C20H14N6PdS4", "space_group": "P-1", "property": "electric field gradients and quadrupole couplings", "method": {"name": "r²SCAN+rVV10", "program": "dft", "known_error": "In our tests on 74 crystals, 83 quadrupole couplings of various elements lay typically 10% from the measured ones, and within 25% four times in five, though small ones can be far off."}, "notes": ["The gradients are for atoms at rest. Vzz is the tensor's principal value of largest size. A coupling is the size of eQVzz/h, for the isotope's tabulated quadrupole moment Q (Stone, IAEA, INDC(NDS)-0833, 2021). A site's number counts its element's sites in the structure's order.", "Our tests had no ²H, and no ¹⁴N in a molecule. Where water or a CH₃, NH₃ or NH₄ group turns, a measured coupling is an average, and can be far smaller."], "caution": "Some of these results are doubtful; see the notes after them.", "values": {"sites": {"Pd": {"Vzz_1e21_V_per_m2": null}, "C1": {"Vzz_1e21_V_per_m2": 3.03, "asymmetry": 0.18}, "C2": {"Vzz_1e21_V_per_m2": 3.36, "asymmetry": 0.33}, "C3": {"Vzz_1e21_V_per_m2": -3.71, "asymmetry": 0.65}, "C4": {"Vzz_1e21_V_per_m2": -3.46, "asymmetry": 0.09}, "C5": {"Vzz_1e21_V_per_m2": 0.85, "asymmetry": 0.85}, "C6": {"Vzz_1e21_V_per_m2": 3.07, "asymmetry": 0.18}, "C7": {"Vzz_1e21_V_per_m2": 1.01, "asymmetry": 0.39}, "C8": {"Vzz_1e21_V_per_m2": -3.24, "asymmetry": 0.58}, "C9": {"Vzz_1e21_V_per_m2": 4.36, "asymmetry": 0.06}, "C10": {"Vzz_1e21_V_per_m2": -3.57, "asymmetry": 0.08}, "N1": {"Vzz_1e21_V_per_m2": -7.65, "asymmetry": 0.22, "Vzz_axis": "towards a neighbouring C", "isotope": "14N", "quadrupole_coupling_size_MHz": 3.78, "highest_NQR_line_MHz": 3.05}, "N2": {"Vzz_1e21_V_per_m2": -2.21, "asymmetry": 0.04, "Vzz_axis": "at 88° to its shortest bond (to C)", "isotope": "14N", "quadrupole_coupling_size_MHz": 1.09, "highest_NQR_line_MHz": 0.83}, "N3": {"Vzz_1e21_V_per_m2": -7.68, "asymmetry": 0.25, "Vzz_axis": "towards a neighbouring C", "isotope": "14N", "quadrupole_coupling_size_MHz": 3.79, "highest_NQR_line_MHz": 3.08}, "H1": {"Vzz_1e21_V_per_m2": 2.62, "asymmetry": 0.1, "isotope": "2H", "quadrupole_coupling_size_MHz": 0.181, "highest_NQR_line_MHz": 0.14}, "H2": {"Vzz_1e21_V_per_m2": 2.87, "asymmetry": 0.07, "isotope": "2H", "quadrupole_coupling_size_MHz": 0.198, "highest_NQR_line_MHz": 0.152}, "H3": {"Vzz_1e21_V_per_m2": 2.7, "asymmetry": 0.1, "isotope": "2H", "quadrupole_coupling_size_MHz": 0.187, "highest_NQR_line_MHz": 0.145}, "H4": {"Vzz_1e21_V_per_m2": 2.86, "asymmetry": 0.07, "isotope": "2H", "quadrupole_coupling_size_MHz": 0.198, "highest_NQR_line_MHz": 0.152}, "H5": {"Vzz_1e21_V_per_m2": 2.69, "asymmetry": 0.08, "isotope": "2H", "quadrupole_coupling_size_MHz": 0.186, "highest_NQR_line_MHz": 0.143}, "H6": {"Vzz_1e21_V_per_m2": 2.74, "asymmetry": 0.1, "isotope": "2H", "quadrupole_coupling_size_MHz": 0.189, "highest_NQR_line_MHz": 0.146}, "H7": {"Vzz_1e21_V_per_m2": 2.77, "asymmetry": 0.1, "isotope": "2H", "quadrupole_coupling_size_MHz": 0.191, "highest_NQR_line_MHz": 0.148}, "S1": {"Vzz_1e21_V_per_m2": 18.4, "asymmetry": 0.3, "isotope": "33S", "quadrupole_coupling_size_MHz": 30.8, "highest_NQR_line_MHz": 15.6}, "S2": {"Vzz_1e21_V_per_m2": 18.4, "asymmetry": 0.3, "isotope": "33S", "quadrupole_coupling_size_MHz": 30.9, "highest_NQR_line_MHz": 15.7}}}, "structure": {"cell": {"a": 6.357, "b": 7.414, "c": 11.079, "alpha": 87.32, "beta": 82.73, "gamma": 84.46}, "sites": [["Pd", "1a", 0, 0, 0], ["C", "2i", 0.0358, 0.5403, 0.1632], ["C", "2i", 0.0584, 0.4616, 0.944], ["C", "2i", 0.0752, 0.3835, 0.7338], ["C", "2i", 0.0892, 0.8172, 0.6102], ["C", "2i", 0.1062, 0.8656, 0.7301], ["C", "2i", 0.2685, 0.3841, 0.9408], ["C", "2i", 0.295, 0.8216, 0.7784], ["C", "2i", 0.3742, 0.311, 0.836], ["C", "2i", 0.4, 0.2409, 0.6221], ["C", "2i", 0.4672, 0.7201, 0.7125], ["N", "2i", 0.0782, 0.7747, 0.5119], ["N", "2i", 0.278, 0.3118, 0.7342], ["N", "2i", 0.3908, 0.3697, 0.337], ["H", "2i", 0.0067, 0.3779, 0.6495], ["H", "2i", 0.1962, 0.4822, 0.1707], ["H", "2i", 0.2893, 0.2039, 0.5623], ["H", "2i", 0.3535, 0.3747, 0.0196], ["H", "2i", 0.4939, 0.3465, 0.5782], ["H", "2i", 0.4932, 0.8753, 0.354], ["H", "2i", 0.4633, 0.75, 0.1704], ["S", "2i", 0.1176, 0.0309, 0.186], ["S", "2i", 0.3318, 0.8772, 0.924]], "relaxed_in": "r²SCAN+rVV10", "starting_structure": "a measured one from the Crystallography Open Database"}, "ground_state": {"method": "r²SCAN+rVV10", "program": "dft", "energy_above_hull_meV_per_atom": 277, "magnetic_order": "none"}, "notes_on_the_results": {"notes": ["In 10²¹ V/m², Vzz comes out as +10.1 (asymmetry 0.71) at Pd. That isn't given as a value, since it's what is left of large parts that cancel, on which our codes have disagreed.", "By Löwdin's projections, N1's p orbital along the axis of Vzz holds 1.49 electrons, and the two across it 1.12 each on average; N2's p orbital along the axis of Vzz holds 1.36 electrons, and the two across it 1.21 each on average; N3's p orbital along the axis of Vzz holds 1.49 electrons, and the two across it 1.12 each on average. These counts move charge from anions to cations, so they compare only between sites with like neighbours, and to about 0.03 electron. In our tests such counts followed large changes of a gradient, but not always those of about 10%.", "Where the asymmetry is near 1, Vzz's sign and axis say little.", "The remaining notes are on the crystal's structure and ground state.", "Its volume ends 6% smaller than in the measured structure from which it began. The calculation leaves out thermal and zero-point expansion.", "In our tests on crystals of molecules, so narrow a gap in r²SCAN+rVV10 was typically 25 to 40% narrower than HSE06's."]}, "run_times": {"this_property": ["r²SCAN+rVV10 single point with electric field gradients (45 atoms, 80 k-points): 27 s on 16 vCPUs (AMD EPYC).", "r²SCAN+rVV10 single point (45 atoms, 80 k-points): 36 s on 16 vCPUs (AMD EPYC).", "Together these used 17 vCPU-minutes."]}}